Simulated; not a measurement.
{"formula": "NdAsO4", "space_group": "P2_1/c", "property": "elastic stiffness", "method": {"name": "r²SCAN, from the stresses under strains of about 1% with the atoms relaxed, at 0 K", "program": "our DFT code", "known_error": "In our tests of r²SCAN on semiconductors and insulators without moments, the bulk modulus was typically 6% from the measured one (167 crystals), and the shear modulus 4%, mostly too high (57)."}, "notes": ["The constants are the independent ones, in Voigt's notation, with x along a and y in the plane of a and b.", "The first three moduli are a polycrystal's, as Hill's means of Reuss's and Voigt's bounds, and they give the sound speeds and the Debye temperature. The hydrostatic bulk modulus is a single crystal's, in the limit of zero pressure. The minimum conductivity is Cahill's estimate of what vibrations alone would carry in the same solid fully disordered, at high temperature, and isn't the crystal's.", "An elastically stable crystal can still have unstable vibrations.", "With 4f held in the core, any softening from those electrons' order or their response to a strain is left out. In our tests on 19 such crystals of trivalent lanthanides, eight of them elements, the bulk modulus was typically 4% from the measured one.", "The remaining notes are on the crystal's structure and ground state.", "A real form can lie above another if it is made at high pressure or temperature. DFT can also misrank two forms, as r²SCAN puts rutile above anatase, and hcp Co above bcc.", "Nd is calculated as trivalent, with its 4f electrons held in the core, so their moment and levels are left out. Its PAW file is pslibrary's, regenerated with an added f projector that was set by agreement with VASP.", "The gap in r²SCAN is usually too narrow, but the 4f levels that are left out, above all Pr's and Tb's, can really lie inside a wide gap, and make the real one narrower still."], "values": {"bulk_modulus_GPa": 115, "shear_modulus_GPa": 53.5, "young_modulus_GPa": 139, "poisson_ratio": 0.3, "elastically_stable": true, "elastic_constants_GPa": {"C11": 223, "C12": 55.6, "C13": 72.0, "C22": 211, "C23": 78.8, "C33": 195, "C44": 50.3, "C55": 44.0, "C66": 43.1, "C15": 6.3, "C25": -10.9, "C35": -9.1, "C46": -8.9}, "density_g_per_cm3": 5.89, "hydrostatic_bulk_modulus_GPa": 115, "bulk_modulus_bounds_GPa": [115, 116], "shear_modulus_bounds_GPa": [51.3, 55.6], "universal_anisotropy_index": 0.43, "bulk_over_shear_modulus": 2.16, "young_moduli_along_x_y_z_GPa": [190, 174, 152], "linear_compressibilities_along_x_y_z_per_TPa": [2.77, 2.96, 2.95], "longitudinal_sound_speed_km_per_s": 5.63, "transverse_sound_speed_km_per_s": 3.01, "mean_sound_speed_km_per_s": 3.37, "debye_temperature_K": 423, "minimum_lattice_thermal_conductivity_W_per_m_K": 1.2}, "structure": {"cell": {"a": 6.692, "b": 7.127, "c": 8.307, "beta": 126.28}, "sites": [["Nd", "4e", 0.1849, 0.1519, 0.2811], ["As", "4e", 0.3106, 0.6619, 0.1975], ["O", "4e", 0.1075, 0.6573, 0.6084], ["O", "4e", 0.1731, 0.0038, 0.7463], ["O", "4e", 0.3483, 0.6064, 0.0191], ["O", "4e", 0.3931, 0.212, 0.1154]], "relaxed_in": "r²SCAN", "starting_structure": "a calculated one from the Materials Project"}, "ground_state": {"method": "r²SCAN", "program": "our DFT code", "energy_above_hull_meV_per_atom": 9, "magnetic_order_without_4f_moments": "none"}, "notes_on_the_results": {"notes": ["The remaining notes are on the crystal's structure and ground state.", "The crystal lies 9 meV per atom above another structure of this formula, one from the Materials Project in space group I4_1/a."]}, "run_times": {"this_property": ["Our DFT code, r²SCAN relaxation in a fixed cell for the elastic constants, 9 runs (24 atoms, 60 k-points): from 22 s (4 steps) to 36 s (5 steps) on 16 vCPUs, summing to 4.0 min."]}}